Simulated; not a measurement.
{"formula": "BaBrCl", "space_group": "Pnma", "property": "dielectric response", "method": {"name": "r²SCAN perturbation theory for the field, and r²SCAN+rVV10 finite displacements for the vibrations, at 0 K", "program": "dft", "known_error": "In our tests against measurements, in r²SCAN, electronic permittivities of main-group and closed-shell compounds were typically 4% too high (65 crystals), and static ones under 20 were 4% off (85, mostly measured at room temperature)."}, "notes": ["The indices and the reflectance, at normal incidence, hold well below the gap and above the vibrations, and the polarisability is by Clausius and Mossotti's relation. A single permittivity is a mean over directions, and the single index and the reflectance follow from the mean electronic permittivity. The principal indices are listed lowest first, and the birefringence is their spread.", "Tensors have x along a and y in the plane of a and b, and a Born tensor is that of the atom at its site's listed position, with a row for each direction of the field.", "The listed frequencies are harmonic, at Γ and transverse, with each degenerate set given once. Stability away from Γ wasn't calculated.", "The remaining notes are on the crystal's structure and ground state.", "The gap of a halide in r²SCAN+rVV10 is typically 25 to 35% too narrow, by our tests."], "caution": "The crystal's structure or ground state is in some doubt; see the notes after the results.", "structure": {"cell": {"a": 7.928, "b": 4.918, "c": 9.944}, "sites": [["Ba", "4c", 0.23, 0.25, 0.1059], ["Br", "4c", 0.1432, 0.25, 0.4202], ["Cl", "4c", 0.5156, 0.25, 0.661]], "relaxed_in": "r²SCAN+rVV10", "starting_structure": "a calculated one from the Materials Project"}, "values": {"static_permittivity": 10.3, "electronic_permittivity": 3.19, "ionic_permittivity": 7.15, "refractive_index": 1.79, "principal_refractive_indices": [1.784, 1.786, 1.792], "birefringence": 0.008, "reflectance_below_the_gap": 0.08, "electronic_polarisability_Å3_per_formula_unit": 9.77, "static_permittivity_tensor": [[9.82, 0, 0], [0, 8.09, 0], [0, 0, 13.1]], "electronic_permittivity_tensor": [[3.18, 0, 0], [0, 3.19, 0], [0, 0, 3.21]], "born_charges_e": [{"site": "Ba", "mean": 2.62, "tensor": [[2.58, 0, -0.09], [0, 2.62, 0], [-0.1, 0, 2.66]]}, {"site": "Br", "mean": -1.26, "tensor": [[-1.23, 0, -0.08], [0, -1.14, 0], [-0.09, 0, -1.41]]}, {"site": "Cl", "mean": -1.36, "tensor": [[-1.35, 0, 0.05], [0, -1.48, 0], [0.01, 0, -1.25]]}], "infrared_active_frequencies_cm-1": [24, 55, 97, 107, 110, 114, 119, 130, 136, 138, 164, 164], "permittivity_that_each_adds": [2.07, 1.06, 0.01, 0.43, 1.24, 0.3, 0.92, 0.4, 0.38, 0.25, 0.05, 0.04], "other_optical_frequencies_cm-1": [22, 45, 49, 57, 76, 78, 97, 102, 105, 107, 109, 118, 120, 121, 132, 135, 137, 143, 147, 149, 151], "highest_polar_longitudinal_frequency_cm-1": 189}, "ground_state": {"method": "r²SCAN+rVV10", "program": "dft", "energy_above_hull_meV_per_atom": 82, "magnetic_order": "none"}, "notes_on_the_results": {"notes": ["Of the 7.15 that the ions add to the mean permittivity, 2.07 comes from the vibration at 24 cm⁻¹ (kinetic energy 47% Ba, 33% Br and 20% Cl), 1.24 from that at 110 cm⁻¹ (51% Br and 44% Ba) and 1.06 from that at 55 cm⁻¹ (49% Ba, 39% Cl and 12% Br). The polar vibrations' mean frequency, weighted by what each adds and taken over inverse squares, is 40 cm⁻¹.", "The lowest optical vibration's kinetic energy is 65% Ba, 23% Br and 11% Cl, and the highest one's 63% Cl, 21% Br and 16% Ba.", "The structure's symmetry forbids piezoelectricity.", "The remaining notes are on the crystal's structure and ground state.", "The crystal lies 82 meV per atom above another structure of this formula, one from the Materials Project in space group Pnma too but with its atoms arranged differently."]}, "run_times": {"this_property": ["r²SCAN+rVV10 finite-difference Γ-point phonons with their ground state (12 atoms, 45 k-points): 64 s on 16 vCPUs (Intel Xeon).", "r²SCAN DFPT permittivity and Born charges with their ground state (12 atoms, 45 k-points, further k-points of its own for the field's response): 19 s on 16 vCPUs (AMD EPYC).", "Together these used 22 vCPU-minutes."]}}